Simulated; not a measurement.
{"formula": "NbSbO4", "space_group": "Pna2_1", "property": "point defect", "of": {"defect": "Cl on O's site", "site": ["O", "4a", 0.0768, 0.7025, 0.4361]}, "method": {"name": "r²SCAN supercell at one k-point, searched from several starting structures in PBEsol, relaxed in VASP, given its energies by single points in our DFT code, corrected for its size, and set against HSE06's band edges", "program": "VASP 6.6.1 for the supercells' structures, with our DFT code for their energies, our DFT code for the band edges and the permittivity, and pydefect 0.10.1 for the correction", "known_error": "Twenty donors' levels were 0.15 eV from measured ones on average, but the seven deeper than 0.1 eV were 0.4 off and the worst 1.4; formation energies were 0.5 eV off for Schottky and Frenkel pairs, nearly all in halides, and a like calculation of neutral oxygen vacancies was 0.8 eV off. All those tests but the oxygen vacancies' had VASP's energies for the supercells, and not our DFT code's. The cells weren't relaxed again in our DFT code, which would usually change the energies only slightly."}, "notes": ["Only the nearest neighbours are listed, so longer bonds may be left out. In such a compound of Nb, HSE06's gap may be too wide as well as too narrow, and the levels' depths err with it. The edges' error also passes into the formation energies of charged states, and of those with a shallow or localised carrier.", "The remaining notes are on the crystal's structure and ground state.", "The gap in r²SCAN is typically 20 to 30% too narrow, by our tests."], "caution": "Some of these results are doubtful; see the notes after them.", "structure": {"cell": {"a": 5.567, "b": 4.93, "c": 11.915}, "sites": [["Nb", "4a", 0.1066, 0.014, 0], ["Sb", "4a", 0.0405, 0.4521, 0.253], ["O", "4a", 0.0768, 0.7025, 0.4361], ["O", "4a", 0.138, 0.2188, 0.5373], ["O", "4a", 0.1474, 0.8343, 0.8359], ["O", "4a", 0.1729, 0.1667, 0.1462]], "relaxed_in": "r²SCAN", "starting_structure": "a measured one from the Crystallography Open Database"}, "values": {"host_band_gap_eV": 3.73, "stable_charges": [1, 0], "further_charges_may_be_stable": true, "transition_levels": [{"charges": "+1/0", "above_valence_band_eV": null, "below_conduction_band_eV": null}], "formation_energy_with_fermi_level_at_valence_band_top_eV": {"+1": -1.0, "0": null}, "formation_energy_with_fermi_level_in_mid_gap_eV": 0.87, "growth_for_these_energies": {"favours_the_defect": "most", "chemical_potentials_from_elements_at_0_K_eV": {"Cl": -1.4, "O": -2.47}, "in_equilibrium_with": ["elemental Sb", "solid Nb₂O₅ from the Materials Project", "solid SbOCl from the Materials Project"]}, "unpaired_electrons": {"+1": 0, "0": 1}}, "ground_state": {"method": "r²SCAN", "program": "our DFT code", "energy_above_hull_meV_per_atom": 0, "magnetic_order": "none"}, "notes_on_the_results": {"notes": ["Charges from +1 to −1 were calculated, in a supercell of 96 atoms whose images lie 11.1 Å apart. There, at one mean-value k-point, away from Γ, VASP relaxed 14 defect structures with PBEsol, and then, with r²SCAN, the best at each charge that the defect held. A relaxation stops, often at its first step in the second functional, once it is predicted to gain under 4 meV more in the first or 8 meV in the second, and that gain is counted. One that runs out of steps may have up to 50 meV left. The size correction (after Kumagai and Oba) uses a static permittivity of 28 to 127 by axis. Of three sites it is on the one that is lowest at a charge of +1, by 0.31 and 0.51 eV in PBEsol. Its other charges were started only there, and on another site its levels may differ. Of the four sites that O has, only three were calculated.", "Aligned by the mean electrostatic potential, HSE06's valence-band top lies 0.42 eV below r²SCAN's, and its conduction-band bottom 0.38 eV above r²SCAN's, whose gap is 2.92 eV with the supercell's settings. These values leave out spin–orbit coupling, which narrows the ground state's gap by 0.02 eV. Unless it is said below, a deep level stays put while those edges move, so its depth changes by that edge's shift.", "The formation energies and levels are from single points in our DFT code with r²SCAN, at the same k-point, on the structures that VASP relaxed: the perfect cell's and the defect's at charges of +1, 0 and −1, and also as the trapped electron distorts it. The elements' energies are our DFT code's too, as the chemical potentials are. The structures, the spins, the orbitals that decide which states count and the relaxation that follows a capture are VASP's. So are r²SCAN's own gap and band edges above.", "It isn't known whether the defect can turn negative.", "At a charge of +1, it has 2 Nb at 2.45 to 2.55 Å, 1 Sb at 2.69 Å and 5 O at 2.81 to 2.96 Å, where O had 2 Nb at 1.89 to 2.13 Å, 1 Sb at 2.51 Å and 5 O at 2.66 to 2.86 Å, and lies 0.4 Å off the site. At a charge of 0 the defect has the localised electron. 24% of its orbital is on one Nb, with 55% in all on five more Nb, up to 5.0 Å away. The first Nb's 6 bonds to O, of 1.91 to 2.20 Å, change by between −0.03 and +0.06 Å.", "The following capture's numbers are only for information, and aren't settled, since the energy of one of its two charges isn't. At a charge of 0 the defect can capture a hole from the valence-band top, which frees 3.29 eV. The atoms then move, by 2.1 amu^½ Å in mass-weighted distance, and give 0.40 eV to phonons, so the emission peaks at 2.89 eV. Of that relaxation, 0.25 eV is the correction for the cell's size, mostly for the ions' polarisation beyond it. The motion and its forces are only those within the cell. By the forces that set off that motion, the phonons' mean energy is 67 meV, and so the Huang–Rhys factor is 6.0. That makes the band 0.39 eV wide at half its height in the cold, and 0.42 eV at 300 K. The two states' parabolas cross 5.2 eV up, which is the classical barrier to capture without light. Any error in HSE06's gap passes into these energies.", "At a charge of −1 the extra electrons spread widely from each of the search's usual starting structures that settled in PBEsol, whose conduction band lies too low. So four distorted starting structures were relaxed again at a k-point where that band lies 0.08 eV higher. None gave a settled structure with those electrons localised in the gap. A DX centre isn't ruled out.", "At a charge of 0 the electron is loosely trapped. In our tests such ones came out up to 1.1 eV deeper than in HSE06, so that charge's energy and levels aren't settled.", "These numbers aren't settled, and are only for information. With the Fermi level at the valence-band top, the formation energy came out at 2.29 eV at a charge of 0. A localised carrier's energy is from an orbital of the distorted cell without it, and moves with its band edge from r²SCAN to HSE06. Counted from the valence-band top, the runs put the level (+1/0) at 3.29 eV.", "Cl₂ and O₂ are taken as no richer than at 1000 K and 1 bar, and all else is at 0 K. With the Fermi level less than 1.00 eV above the valence-band top its energy is below zero, so it would form until it had pushed the Fermi level back. The supercell's shape and volume were held, and the strain around this Cl reaches its images, so the formation energies may be too high or too low."]}, "run_times": {"this_property": ["Our DFT code, r²SCAN single point (24 atoms, 24 k-points): 15 s on 4 vCPUs (AMD EPYC).", "Our DFT code, HSE06 single point (24 atoms, 24 k-points): 84 s on 16 vCPUs (AMD EPYC).", "Our DFT code, HSE06 single point with band energies (24 atoms, 24 k-points, bands at 1 k-point): 95 s on 16 vCPUs (AMD EPYC).", "Our DFT code, r²SCAN single point with band energies (24 atoms, 64 k-points, bands at 4 k-points): 27 s on 4 vCPUs (AMD EPYC).", "Our DFT code, r²SCAN DFPT Γ-point phonons, permittivity and Born charges with their ground state (24 atoms, 24 k-points, further k-points of its own for the field's response): 3.2 min on 16 vCPUs (Intel Xeon).", "Our DFT code, r²SCAN DFPT Γ-point phonons with their ground state (24 atoms, 120 k-points): 7.3 min on 16 vCPUs (Intel Xeon).", "pydefect, finite-size charge corrections, 21 runs: 2 to 4 s each on 4 vCPUs (AMD EPYC), summing to 54 s.", "Our DFT code, r²SCAN single point, 5 runs (96 atoms, 1 k-point): from 62 s to 3.1 min (spin-polarised) on 4 vCPUs (Intel Xeon), summing to 7.9 min.", "Our DFT code, r²SCAN single point with band energies (24 atoms, 64 k-points, bands at 14 k-points): 46 s on 4 vCPUs (Intel Xeon).", "Its runs, timed or not, include those on the perfect crystal, and any on an element, but not those behind its hull of competing phases."]}}